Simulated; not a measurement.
{"material": "amorphous Zn₇₆Sn₁₈Ga₆ oxide", "nominal_atomic_percent": {"Ga": 2.71, "O": 54.75, "Sn": 8.14, "Zn": 34.39}, "how_its_cells_were_made": "The learned potential PET-MAD-S 1.6 cooled 6 melts of about 100 atoms (starting temperature 2400 to 3500 K) at 53 to 78 K/ps, with its pressure corrected to DFT's, to 45% of their starting temperature, and then to 300 K in a few ps. VASP, in r²SCAN+rVV10 without spin, then relaxed each glass's atoms and volume at 0 K. Springs kept the hot anions from pairing. So fast a quench leaves more disorder than a real glass has, and the composition may really crystallise or unmix.", "cell": "Number 2 of 6. One cell's values scatter about the glass's.", "atoms_in_the_cell": {"Ga": 4, "O": 56, "Sn": 8, "Zn": 34}, "structure": {"method": "A learned potential's quench, last relaxed in r²SCAN+rVV10 by our DFT code.", "cubic_cell_side_angstrom": 10.646, "positions_angstrom": {"Ga": [[7.72, 10.4, 2.71], [2.15, 5.06, 10.61], [10.2, 2.91, 1.54], [1.22, 4.13, 7.32]], "O": [[9.96, 9.97, 0.39], [1.67, 9.22, 1.57], [6.37, 5.11, 9.76], [9.76, 7.87, 2.29], [7.15, 0.03, 0.95], [3.93, 0.85, 1.28], [4.62, 6.98, 8.0], [8.77, 9.53, 6.14], [5.58, 7.26, 5.26], [0.9, 8.66, 4.29], [3.9, 5.75, 0.23], [8.71, 5.44, 1.02], [1.09, 6.45, 0.76], [1.56, 3.42, 3.73], [1.93, 0.41, 9.79], [7.65, 7.47, 7.4], [6.88, 7.91, 0.74], [4.21, 4.03, 8.09], [0.16, 9.75, 8.29], [9.0, 4.66, 8.86], [10.34, 7.11, 7.08], [0.46, 4.02, 0.38], [6.21, 3.09, 0.67], [2.92, 8.31, 6.25], [4.13, 3.52, 2.63], [4.88, 1.76, 9.14], [7.91, 9.96, 8.91], [5.98, 6.05, 2.65], [8.16, 6.47, 4.7], [1.28, 5.32, 8.91], [9.69, 7.59, 9.74], [4.41, 4.87, 5.09], [1.97, 5.64, 6.31], [4.7, 9.28, 9.51], [6.95, 4.97, 6.66], [5.96, 9.81, 6.26], [5.24, 1.95, 5.88], [2.94, 3.34, 0.0], [2.2, 8.0, 9.31], [0.73, 0.56, 5.72], [10.18, 4.13, 6.37], [3.18, 0.24, 7.29], [7.35, 8.87, 3.59], [9.03, 2.3, 0.21], [6.76, 3.59, 4.39], [0.63, 2.5, 8.36], [9.37, 0.36, 3.25], [9.33, 3.46, 3.03], [2.87, 6.6, 3.22], [3.18, 0.56, 4.2], [4.56, 9.09, 3.34], [0.23, 5.93, 3.79], [0.95, 1.67, 1.58], [7.91, 1.96, 7.44], [2.4, 2.94, 6.42], [6.51, 1.04, 3.38]], "Sn": [[7.25, 8.31, 5.52], [1.0, 9.32, 10.12], [10.15, 5.66, 10.19], [6.34, 5.51, 4.68], [1.07, 7.45, 2.56], [4.84, 3.72, 9.99], [3.94, 2.09, 7.38], [9.24, 8.59, 7.98]], "Zn": [[8.81, 8.3, 0.74], [6.85, 3.07, 6.37], [4.0, 7.42, 9.81], [0.44, 7.05, 5.35], [2.25, 9.93, 5.5], [10.51, 4.04, 4.46], [9.03, 6.16, 2.93], [3.94, 5.57, 6.88], [9.44, 2.9, 7.95], [3.23, 10.16, 2.46], [5.92, 8.06, 2.49], [1.29, 2.22, 10.18], [2.73, 2.42, 1.99], [6.8, 5.96, 0.82], [8.88, 5.6, 6.9], [7.84, 3.75, 10.36], [5.09, 0.11, 4.67], [6.46, 9.39, 10.18], [6.36, 6.15, 8.14], [1.82, 1.89, 4.83], [8.62, 0.57, 10.28], [10.12, 10.07, 4.82], [5.73, 1.46, 1.52], [4.78, 3.01, 4.3], [3.85, 0.32, 10.04], [3.79, 7.76, 4.59], [1.71, 7.16, 7.65], [4.16, 5.4, 2.21], [7.85, 2.42, 3.4], [0.18, 10.58, 2.05], [2.5, 4.95, 4.42], [4.34, 9.04, 7.48], [1.18, 0.68, 7.67], [7.28, 0.22, 7.23]]}}, "density": {"method": "The volume that VASP's r²SCAN+rVV10 gave after the learned potential's quench.", "known_error": "It was 4% from the measured density (root mean square) in 45 oxide glasses and dense films.", "g_per_cm3": 5.98}, "thermal_conductivity": {"method": "Calculated by the harmonic theory of Allen and Feldman, in r²SCAN+rVV10 without spin, by our plane-wave PAW DFT code. That relaxed the cell's atoms again at its volume, to 0.003 eV/Å, and found its force constants by perturbation theory, at 500 eV and Γ. They were interpolated to 4×4×4 wavevectors, with the long-ranged forces of the Born charges. A mode's diffusivity sums its couplings to the others by the heat flux, and we gave that sum's delta function a Gaussian's standard deviation of 0.97 meV, which is four spacings of the lower half of the modes. The modes have Bose–Einstein statistics, and the structure is frozen at every temperature. Anharmonicity, the long free paths of sound waves, any electrons' heat and a film's interfaces are left out.", "known_error": "It usually reads low, and it failed its check on films. For about 55 bulk oxide glasses at room temperature, it gave a median 0.8 of the measured value, and 0.65 to 1.1 for eight in ten. About a quarter of those were measured as diffusivities, which we multiplied by our own heat capacities. For 19 oxide and nitride films the median was 0.8 too, but that range was 0.5 to 1.6, and it predicted the changes between one laboratory's films no better than assuming none. In–Zn and In–Ga–Zn oxides read 0.45 to 0.75, and no oxide of Hf or Zr could be checked. Other temperatures are nearly unchecked, and the cold values can be much lower still, as Si₃N₄'s was at 100 K.", "at_300_k_w_per_m_k": 0.835, "along_x_y_and_z_at_300_k_w_per_m_k": [0.841, 0.87, 0.794], "by_temperature_w_per_m_k": {"100 K": 0.485, "150 K": 0.629, "200 K": 0.725, "250 K": 0.79, "300 K": 0.835, "400 K": 0.888, "500 K": 0.917, "600 K": 0.934}}, "dielectric_response": {"method": "Perturbation theory in r²SCAN+rVV10 by our DFT code, on a shifted 2×2×2 mesh, with the ions' part from the harmonic modes at Γ. One soft mode can dominate that part in a cell.", "known_error": "These weren't themselves checked against measurements. In 356 oxide cells both constants were a median 2% above those of a method in VASP, whose static constant erred by about 25% against measured oxides. That one was 1.6 to 1.8 times too high for five of nine films with much La or Zr, and only 0.4 to 0.6 of the four highest measured constants, those of Nb₂O₅, SrTa₂O₆, LaLuO₃ and a bismuth borate.", "electronic_dielectric_constant": 4.26, "static_dielectric_constant": 14.3, "mean_born_charges_e": {"Ga": 2.91, "O": -2.07, "Sn": 3.9, "Zn": 2.15}}, "run_times": ["r²SCAN+rVV10 relaxation, perturbation theory with a field and Allen–Feldman sums in our DFT code (102 atoms): 725 s on 16 vCPUs (AMD EPYC)."]}